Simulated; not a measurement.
{"formula": "SrP", "space_group": "P-62m", "property": "band gap", "method": {"name": "HSE06, without phonons or spin–orbit coupling, but for the values that name the coupling", "program": "dft", "known_error": "In our tests on 150 semiconductors to which it gave 1 to 4 eV, HSE06 missed the measured gap by 0.3 eV on average, and was up to about 1 eV too narrow in ionic ones."}, "values": {"band_gap_eV": 1.14, "gap_type": "indirect", "valence_top_at": "Γ", "conduction_bottom_at": "A", "least_direct_gap_eV": 1.86, "least_direct_gap_at": "Γ", "band_gap_with_spin_orbit_eV": 1.12}, "structure": {"cell": {"a": 8.045, "c": 6.022}, "sites": [["Sr", "3f", 0.305, 0, 0], ["Sr", "3g", 0.6399, 0, 0.5], ["P", "2e", 0, 0, 0.3132], ["P", "4h", "1/3", "2/3", 0.1921]], "relaxed_in": "r²SCAN+rVV10", "starting_structure": "a measured one from the Crystallography Open Database"}, "ground_state": {"method": "r²SCAN+rVV10", "program": "dft", "energy_above_hull_meV_per_atom": 0, "band_gap_eV": 0.73, "magnetic_order": "none"}, "notes_on_the_results": {"notes": ["The gap with spin–orbit coupling is HSE06's, less the 0.02 eV that the coupling takes from the gap in r²SCAN on this structure."]}, "run_times": {"this_property": ["HSE06 single point with band energies (12 atoms, 80 k-points, bands at 2 k-points): 80 s on 16 vCPUs (AMD EPYC).", "r²SCAN single point, 2 runs (12 atoms): 3 s (36 k-points) and 7 s (150 k-points) on 4 vCPUs (AMD EPYC).", "r²SCAN single point with band energies (12 atoms, 80 k-points, bands at 64 k-points): 7 s on 16 vCPUs (AMD EPYC).", "r²SCAN single point with band energies, 2 runs (12 atoms, 80 k-points): 12 s (bands at 23 k-points) and 23 s (bands at 11 k-points) on 4 vCPUs.", "r²SCAN+SOC single point with band energies (12 atoms, 80 k-points, with a search for the band edges): 2.5 min on 16 vCPUs (AMD EPYC).", "Together these used 66 vCPU-minutes.", "Of these, the runs added for a study of the band edges with spin–orbit coupling used 44 vCPU-minutes."]}}